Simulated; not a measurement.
{"formula": "Cs5Rb3Br8", "space_group": "R-3m", "property": "relaxed structure and formation energy", "method": {"name": "r²SCAN+rVV10", "program": "dft"}, "notes": ["A learned potential took the relaxation's first steps, and DFT finished it. No distortion of lower symmetry was looked for, except any that an order of spins or orbitals brings, so the crystal may be unstable against one.", "The hull is built from a list of measured and predicted phases of these elements, in the same method. Most of those were relaxed by a learned potential and then loosely by DFT, which in a few left the potential's cell as it was.", "A label such as Cs1 counts that element's sites, in the structure's order.", "The formation energy is relative to bcc Cs, bcc Rb and solid Br₂.", "Our list of phases has no other structure of this formula, so none was compared.", "The gap of a halide in r²SCAN+rVV10 is typically 25 to 35% too narrow, by our tests."], "values": {"formation_energy_eV_per_atom": -2.0, "energy_above_hull_meV_per_atom": 32, "cohesive_energy_eV_per_atom": 3.14, "band_gap_eV": 4.81, "gap_is_direct": true, "least_direct_gap_eV": 4.81, "density_g_per_cm3": 3.64, "volume_Å3_per_atom": 44.44, "magnetic_order": "none", "dimensions_of_bonding": 3, "is_polar": false, "nearest_neighbours_Å": {"Rb–Br": 3.47, "Cs–Br": 3.54}, "neighbours": {"Cs1": "6 Br at 3.54 Å [CsBr₆ octahedron]", "Cs2": "6 Br at 3.54 Å [CsBr₆ octahedron]", "Cs3": "6 Br at 3.62 Å [CsBr₆ octahedron]", "Rb": "6 Br at 3.47 Å [RbBr₆ octahedron]", "Br1": "3 Rb at 3.47 Å and 3 Cs at 3.62 Å", "Br2": "2 Rb at 3.47 Å and 4 Cs (2 at 3.54 and 2 at 3.62 Å)"}, "lowest_mixture_of_other_formulas": [{"formula": "CsBr", "space_group": "Pm-3m", "share_of_atoms": 0.625, "formation_energy_eV_per_atom": -2.06, "structure_is_from": "the Materials Project"}, {"formula": "RbBr", "space_group": "Pm-3m", "share_of_atoms": 0.375, "formation_energy_eV_per_atom": -1.985, "structure_is_from": "the Materials Project"}], "energy_above_that_mixture_meV_per_atom": 32}, "structure": {"cell": {"a": 10.004, "c": 24.611}, "sites": [["Cs", "3a", 0, 0, 0], ["Cs", "3b", 0, 0, 0.5], ["Cs", "9d", 0.5, 0, 0.5], ["Rb", "9e", 0.5, 0, 0], ["Br", "6c", 0, 0, 0.2551], ["Br", "18h", 0.1631, 0.8369, 0.5869]], "relaxed_in": "r²SCAN+rVV10", "before_relaxation": {"source": "a calculated one from the Alexandria database", "space_group": "R-3m", "cell": {"a": 10.215, "c": 25.1}, "sites": [["Cs", "3a", 0, 0, 0], ["Cs", "3b", 0, 0, 0.5], ["Cs", "9d", 0.5, 0, 0.5], ["Rb", "9e", 0.5, 0, 0], ["Br", "6c", 0, 0, 0.2544], ["Br", "18h", 0.1635, 0.8365, 0.5866]]}}, "notes_on_the_results": {"notes": ["The RbBr in the mixture lies 3 meV per atom below its usual form, which is in space group Fm-3m (COD 9009737).", "The relaxed crystal is itself among the listed phases, one from Alexandria.", "No moments survive from a start with parallel spins.", "The band gap is direct, at Γ."], "on_the_method": {"known_error": "On compounds with a large volume per atom in our tests, it missed measured formation enthalpies by 0.06 eV per atom and volumes by 1.7% on average. Its competing phases and elements may have used any of our builds. Put on one zero, their energies agreed within 0.13 meV per atom in nine of ten, but about one magnetic run in fifty ended in another state."}}, "run_times": {"relaxation_and_ground_state": ["The learned potential PET-MAD, first guess at the structure, which DFT may not use (16 atoms): 12 s on 4 vCPUs (AMD EPYC).", "r²SCAN+rVV10 single point (16 atoms, 16 k-points, spin-polarised): 16 s on 4 vCPUs (AMD EPYC).", "r²SCAN+rVV10 relaxation, 2 runs (16 atoms): 9 s (4×4×4 k-mesh, 2 steps) and 11 s (16 k-points, 6 steps) on 16 vCPUs.", "r²SCAN+rVV10 single point with band energies (16 atoms, 16 k-points, bands at 13 k-points): 11 s on 16 vCPUs (Intel Xeon).", "r²SCAN+rVV10 single point with band energies (16 atoms, 16 k-points, bands at 3 k-points): 11 s on 4 vCPUs (AMD EPYC).", "Together these used 11 vCPU-minutes."]}}